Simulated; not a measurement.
{"formula": "BaGa2B2O7", "space_group": "Cmcm", "property": "band gap", "method": {"name": "HSE06, without phonons or spin–orbit coupling, but for the values that name the coupling", "program": "dft"}, "notes": ["HSE06's band edges were sought on its k-mesh, at points where the ground state's bands lie at or near their edges, and where its own levels pointed to a narrower gap. So a place that symmetry doesn't fix is usually taken from those bands, and is only rough.", "Coordinates of k are in the reciprocal axes of the conventional cell."], "structure": {"cell": {"a": 11.707, "b": 8.73, "c": 5.81}, "sites": [["Ba", "4c", 0, 0.195, 0.25], ["Ga", "8g", 0.2085, 0.9191, 0.25], ["B", "8g", 0.1114, 0.6068, 0.25], ["O", "4c", 0, 0.6662, 0.25], ["O", "8e", 0.1336, 0, 0], ["O", "8g", 0.1336, 0.4531, 0.25], ["O", "8g", 0.1989, 0.7083, 0.25]], "relaxed_in": "r²SCAN", "starting_structure": "a measured one from the Crystallography Open Database"}, "values": {"band_gap_eV": 6.04, "gap_type": "indirect, but nearly direct", "valence_top_at": "near k = (0, 0.67, 0)", "conduction_bottom_at": "Γ", "least_direct_gap_eV": 6.06, "least_direct_gap_at": "Γ", "band_gap_with_spin_orbit_eV": 6.03}, "ground_state": {"method": "r²SCAN", "program": "dft", "energy_above_hull_meV_per_atom": 0, "band_gap_eV": 4.87, "magnetic_order": "none"}, "notes_on_the_results": {"notes": ["The gap with spin–orbit coupling is HSE06's, less the 0.01 eV that the coupling takes from the gap in r²SCAN on this structure."], "on_the_method": {"known_error": "In our tests on 19 crystals other than halides to which it gave over 6 eV, HSE06 missed the measured gap, mostly an edge of absorption, by 0.65 eV on average, and was usually too narrow."}}, "run_times": {"this_property": ["HSE06 single point with band energies (24 atoms, 36 k-points, bands at 1 k-point): 93 s on 16 vCPUs (Intel Xeon).", "r²SCAN+SOC single point with band energies (24 atoms, 36 k-points, with a search for the band edges): 3.4 min on 16 vCPUs (AMD EPYC).", "Together these used 79 vCPU-minutes.", "Of these, the runs added for a study of the band edges with spin–orbit coupling used 55 vCPU-minutes."]}}